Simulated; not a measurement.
{"formula": "La2Ni3Zn2", "space_group": "C2/m", "property": "optical response and colour of a metal", "method": {"name": "r²SCAN", "program": "dft", "known_error": "In our tests on 21 metals, its reflectance near 633 nm missed the measured one by 4 percentage points in the median, but by 19 to 28 in copper, TiN and AuAl₂, and in an earlier test by 38 in VN."}, "notes": ["The spectrum is that of independent particles, without local fields or spin–orbit coupling. The free electrons' damping isn't calculated, but taken as 0.1 eV. The transitions between bands are smeared by 0.1 eV, and their lifetimes, which would smooth peaks and dips, are left out.", "A reflectance is a flat surface's at normal incidence, and the colour is that of its mirror reflection in daylight. They and ε are means over polarisations. The film is free-standing and has that mean ε, and the sunlight is AM1.5G. The sphere is far smaller than the wavelength, and a value for a range is a mean over photon energy.", "r²SCAN misplaces the f levels of La, so the transitions from or to them are unreliable.", "The lowest plasmon is taken as the first energy at which ε₁ rises through zero with an ε₂ under 2, or under 5 if that zero is sharp. The strongest peak of energy loss can lie far higher. Over 8 eV ε₁ often grazes zero, so the plasmon can be many eV wide, and another zero could have counted. Its energy hasn't been tested against measurement."], "values": {"unscreened_plasma_energy_of_free_electrons_eV": 3.35, "least_unscreened_plasma_energy_over_polarisations_eV": 2.86, "polarisation_of_plasmon_and_onset": "in the direction in which the crystal conducts best", "lowest_plasmon_eV": 12.63, "interband_onset_eV": null, "reflectance_percent": {"450 nm": 57, "550 nm": 55, "633 nm": 57, "650 nm": 57}, "permittivity_at_633_nm": {"ε1": -2.3, "ε2": 22}, "interband_ε2": {"0.5 eV": 75, "0.75 eV": 54, "1 eV": 37, "1.25 eV": 30, "1.5 eV": 26, "2 eV": 21, "3 eV": 14, "5 eV": 6.1}, "plasmonic_quality_−ε1/ε2_at_633_nm": 0.11, "colour_CIELAB": {"L*": 79, "a*": 1, "b*": -1, "C*": 1}, "sunlight_absorbed_by_an_opaque_piece_percent": 40, "daylight_through_a_10_nm_film_percent": 21, "width_of_hyperbolic_range_eV": 0.0, "absorption_of_a_small_sphere_in_water_um2_per_um3": {"400 to 700 nm": 14, "700 to 1350 nm": 5.0}, "mean_interband_ε2_from_800_to_2500_nm": 42}, "structure": {"cell": {"a": 10.061, "b": 4.24, "c": 6.426, "beta": 111.34}, "sites": [["La", "4i", 0.3952, 0, 0.6765], ["Ni", "2a", 0, 0, 0], ["Ni", "4i", 0.0966, 0, 0.6913], ["Zn", "4i", 0.2659, 0, 0.1122]], "relaxed_in": "r²SCAN", "starting_structure": "a calculated one from the Alexandria database"}, "ground_state": {"method": "r²SCAN", "program": "dft", "energy_above_hull_meV_per_atom": 73, "magnetic_order": "none"}, "notes_on_the_results": {"notes": ["The free electrons' plasma energy is 3.35 eV (3.8 along b, 3.3 at 44° from c and 2.9 at 23° from a). The plasmon is given for light polarised in the direction in which the crystal conducts best. That polarisation's ε₁ first rises through zero at 1.91 eV, but with an ε₂ of 18 that is too damped to count as a plasmon. The lowest zero that is sharp, or has little loss, is the plasmon at 12.63 eV.", "For light polarised in the direction in which the crystal conducts best, the ε₂ of the transitions between bands is already over 1 at 0.3 eV, the lowest energy that is looked at, so no onset is given. A clear window, in which it stays under 1 just above the plasmon, is looked for only where the plasmon lies under 5 eV.", "At 633 nm, by axis, ε is −4.6 + 24i at 50° from a, −2.8 + 24i at 29° from c and 0.44 + 18i along b. Depending on the polarisation, the reflectance runs from 51 to 60%, a contrast of 9 points.", "The absorption of a small sphere of it in water has no strong, clear peak between 0.5 and 5 eV, but rises to 87 μm² per μm³ by 5 eV. The sphere's plasmon needs ε₁ near −3.5 and a small ε₂.", "From 0.34 eV to 1.74 eV, ε₁ is negative for one polarisation and positive for another, and that is the widest of several such stretches. But to count as hyperbolic it has to be larger in size than ε₂ in both, and no such range is 0.05 eV wide. Within that stretch it comes nearest at 1.20 eV, where ε is −13 + 27i along b and 6.7 + 32i perpendicular to the ab plane."]}, "run_times": {"this_property": ["r²SCAN single point with independent-particle optics (7 atoms, 480 k-points, 240-point k-mesh for the optics, 128 bands, k·p interpolation between the k-points): 2.8 min on 4 vCPUs (Intel Xeon)."]}}